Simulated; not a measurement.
{"formula": "Na2Si2O5", "space_group": "P2_1/c", "property": "surface energy and band edges", "of": {"face": "(0 0 1)", "termination": "Na, with NaO at 0.38 Å beneath it as cut"}, "method": {"name": "r²SCAN on a slab, with HSE06 for the band edges that are marked so", "program": "dft", "known_error": "In our tests on ten faces, ionisation energies were on average 0.4 eV off in HSE06 and 0.8 in r²SCAN, and up to 1.1 and 1.7 too low (MgO), and seven faces' affinities 0.3 and 0.4 eV off on average, and up to 0.9 and 1.2; the surface energy is untested."}, "notes": ["The cut breaks 15.3 Na–O (2.32 to 2.47 Å) bonds per nm², for the two new faces together.", "The slab is bare and stoichiometric. A learned potential (PET-OMat) chose its cut and starting positions, from which r²SCAN relaxed it, with its middle held. A reconstruction may have been missed.", "The remaining notes are on the crystal's structure and ground state.", "The gap in r²SCAN is typically 20 to 30% too narrow, by our tests."], "values": {"surface_energy_J_per_m2": 0.41, "ionisation_energy_eV": 5.27, "electron_affinity_eV": 0.0, "ionisation_energy_hse06_eV": 6.09, "electron_affinity_hse06_eV": -0.28, "tensile_surface_stress_averaged_over_directions_N_per_m": 0.1, "outer_atoms_move_out_from_slab_middle_A": {"Na": -0.14}}, "structure": {"cell": {"a": 8.109, "b": 4.835, "c": 12.255, "beta": 104.01}, "sites": [["Na", "4e", 0.1204, 0.2467, 0.0565], ["Na", "4e", 0.363, 0.7246, 0.5275], ["Si", "4e", 0.0975, 0.7031, 0.2232], ["Si", "4e", 0.4728, 0.6817, 0.8183], ["O", "4e", 0.0485, 0.1252, 0.7326], ["O", "4e", 0.1103, 0.7323, 0.5986], ["O", "4e", 0.2743, 0.7457, 0.8202], ["O", "4e", 0.4055, 0.244, 0.5629], ["O", "4e", 0.4837, 0.1469, 0.2865]], "relaxed_in": "r²SCAN", "starting_structure": "a measured one from the Crystallography Open Database", "slab": {"atoms": 72, "thickness_A": 23.8, "surface_cell": {"a": 4.83, "b": 8.11, "gamma": 90.0}}}, "ground_state": {"method": "r²SCAN", "program": "dft", "energy_above_hull_meV_per_atom": 0, "magnetic_order": "none"}, "run_times": {"this_property": ["The learned potential PET-OMat, first guess at the structure, which DFT may not use (36 atoms): 11 s on 4 vCPUs (AMD EPYC).", "The learned potential PET-OMat, screening and relaxations of candidate slabs, 4 runs: from 3.4 min (at most 128 atoms, 1 face) to 15 min (at most 128 atoms, 12 faces) on 16 vCPUs (AMD EPYC), summing to 32 min.", "r²SCAN relaxation in a fixed cell, 8 runs (cell with vacuum): from 18 s (36 atoms, 8 k-points, 5 steps) to 2.5 min (180 atoms, 4 k-points, 7 steps) on 16 vCPUs (AMD EPYC), summing to 6.3 min.", "r²SCAN single point, 14 runs: from 7 s (36 atoms, 45 k-points) to 97 s (180 atoms, 6 k-points, cell with vacuum) on 16 vCPUs (AMD EPYC), summing to 6.2 min.", "r²SCAN single point (36 atoms, 6 k-points, cell with vacuum): 13 s on 4 vCPUs (AMD EPYC).", "r²SCAN single point with band energies, 4 runs (cell with vacuum): from 46 s (72 atoms, 15 k-points, bands at 29 k-points) to 2.9 min (180 atoms, 6 k-points, bands at 14 k-points) on 16 vCPUs (AMD EPYC), summing to 7.8 min.", "r²SCAN single point with band energies, 2 runs (36 atoms, bands at 1 k-point): 9 s (12 k-points) and 10 s (18 k-points) on 4 vCPUs (AMD EPYC).", "HSE06 single point with band energies (36 atoms, 12 k-points, bands at 2 k-points): 19 s on 16 vCPUs (AMD EPYC).", "HSE06 single point, 4 runs (cell with vacuum): from 38 s (36 atoms, 6 k-points) to 94 s (108 atoms, 2 k-points) on 16 vCPUs (AMD EPYC), summing to 4.5 min.", "Together these used 15 vCPU-hours.", "These runs were for 4 cuts of its faces together."]}}